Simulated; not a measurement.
{"formula": "La2FeAl4Ge2", "space_group": "I4/mmm", "property": "orbital make-up of the electronic states", "method": {"name": "r²SCAN, with Löwdin's projections of the states", "program": "our DFT code", "known_error": "In our tests on 61 crystals, our DFT code and VASP agreed within 0.05 eV on a centre and 1 point on a share nine times in ten, but another choice of orbitals often changes a share by 10 to 60% of itself, and typically moves a centre by 0.1 eV, or by 0.3 for an early metal's d and 0.7 for a metal's p."}, "notes": ["Our DFT code projects the states on free atoms' orbitals, made orthogonal by Löwdin's method, and our own script averages over energy, so counts and shares are approximate.", "A shell's centre is the mean energy of the middle 80% of its filled states, over all its element's atoms, and its marks are the means around their 10% and 90% points. Its count includes its share of the bonds, so a formally empty shell has one too.", "Energies are from the Fermi level, and states are counted down to −12 eV, or −17 for La 5d, Al 3p, Ge 4s and Ge 4p. A shell may have gaps between its marks, so its centre is a mean and needn't be a level. Weight in a distant band can pull a mark far out, and the centre too.", "Densities of states are of both spins, and are converged to about 5%, except beside narrow peaks and in dips. Those at the Fermi level are averaged over about 0.1 eV, so beside a steep edge they take in its tail.", "The rest of the states lies in shells that aren't named, such as most elements' outer s, or in no orbital, as between the atoms. Most metals' empty p shells aren't projected on, so their neighbours' counts and shares take in part of that weight.", "The d shell of La is wide enough to take in part of the neighbours' states, so its weight in the filled states and at the Fermi level can be too high.", "The f shell of La is empty in the free atom, so its count is mixed in from other states, and its weight in the filled states and at the Fermi level depends much on the projection.", "The remaining notes are on the crystal's structure and ground state.", "r²SCAN puts the magnetic metals Cr, Fe and Co too low in energy beside many of their compounds, so one that has been made can seem unstable, most of all where that element is among its competing phases.", "r²SCAN can give a metal moments that are too large, or that the real one lacks, and can choose the wrong order."], "structure": {"cell": {"a": 4.253, "c": 20.381}, "sites": [["La", "4e", 0, 0, 0.1823], ["Fe", "2a", 0, 0, 0], ["Al", "8g", 0, 0.5, 0.0629], ["Ge", "4e", 0, 0, 0.3461]], "relaxed_in": "r²SCAN", "starting_structure": "a guess, made by putting other elements into a structure that a learned potential had relaxed, and scaling its cell"}, "values": {"filled_shells": {"La 5d": {"electrons_per_atom": 2.3, "centre_eV": -2.38, "lower_mark_eV": -7.0, "upper_mark_eV": -0.4}, "La 4f": {"electrons_per_atom": 0.2, "centre_eV": -1.73, "lower_mark_eV": -5.0, "upper_mark_eV": -0.3}, "Fe 3d": {"electrons_per_atom": 7.1, "centre_eV": -1.78, "lower_mark_eV": -3.4, "upper_mark_eV": -0.7}, "Al 3p": {"electrons_per_atom": 2.0, "centre_eV": -3.46, "lower_mark_eV": -8.3, "upper_mark_eV": -0.9}, "Ge 4s": {"electrons_per_atom": 1.3, "centre_eV": -8.41, "lower_mark_eV": -9.7, "upper_mark_eV": -4.5}, "Ge 4p": {"electrons_per_atom": 2.8, "centre_eV": -2.6, "lower_mark_eV": -5.4, "upper_mark_eV": -0.8}}, "states_at_the_fermi_level_per_eV_per_atom": 0.28, "mean_states_per_eV_per_atom_in_ranges_from_the_fermi_level": {"−1.5 to 0 eV": 0.58, "−0.3 to 0 eV": 0.33, "0 to 0.3 eV": 0.41, "0 to 1.5 eV": 0.46}, "shares_at_the_fermi_level_percent": {"La 5d": 32, "Fe 3d": 26, "Ge 4p": 14, "Al 3p": 13, "La 4f": 5, "Ge 4s": 1, "the rest": 10}, "states_at_the_fermi_level_per_eV_per_atom_of_its_element": {"La 5d": 0.41, "La 4f": 0.06, "Fe 3d": 0.66, "Al 3p": 0.08, "Ge 4s": 0.014, "Ge 4p": 0.17}}, "ground_state": {"method": "r²SCAN", "program": "our DFT code", "energy_above_hull_meV_per_atom": 65, "magnetic_order": "ferrimagnetic"}, "notes_on_the_results": {"notes": ["Within 1.5 eV of the Fermi level the density of states, per eV and atom and averaged over about 0.1 eV, is highest (0.96) at −1.15 eV. It stays above half of that from −1.43 to −0.28 eV. Within 1.5 eV of the Fermi level it is lowest (0.27) at −0.10 eV."]}, "run_times": {"this_property": ["Our DFT code, r²SCAN single point with density of states (18 atoms, 6×6×6 k-mesh, 1,584-point k-mesh for the density of states, spin-polarised): 3.0 min on 16 vCPUs (AMD EPYC)."]}}